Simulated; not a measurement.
{"formula": "Mn2VAl", "space_group": "Fm-3m", "property": "relaxed structure and ground state", "method": {"name": "RPBE", "program": "dft", "in_general": "The crystal is relaxed with density functional theory in a plane-wave PAW code, using RPBE, a GGA functional, with spin. DFT starts from a learned potential's guess (PET-MAD or PET-OMat) where that lies near the starting structure, and from the starting structure too where the guess goes far. A few collinear magnetic orders are tried wherever a moment survives, and the relaxation keeps the starting symmetry unless such an order lowers it. All this is at 0 K, for perfectly ordered crystals, without zero-point energy, spin–orbit coupling, a Hubbard U or long-range dispersion forces."}, "structure": {"cell": {"a": 5.863}, "sites": [["Mn", "8c", 0.25, 0.25, 0.25], ["V", "4a", 0, 0, 0], ["Al", "4b", 0.5, 0.5, 0.5]], "relaxed_in": "RPBE", "starting_structure": "a calculated one from the Materials Project", "before_relaxation": {"space_group": "Fm-3m", "cell": {"a": 6.061}, "sites": [["Mn", "8c", 0.25, 0.25, 0.25], ["V", "4a", 0, 0, 0], ["Al", "4b", 0.5, 0.5, 0.5]]}}, "values": {"volume_Å3_per_atom": 12.6, "density_g_per_cm3": 6.19, "formation_energy_eV_per_atom": -0.308, "band_gap_eV": 0.0, "magnetic_order": "ferrimagnetic", "net_spin_moment_μB_per_formula_unit": 2.0, "largest_atomic_spin_moment_μB": 1.48}, "notes_on_the_results": {"notes": ["Relaxed Mn₂VAl: space group Fm-3m, 4 atoms in the primitive cell, 12.60 Å³ per atom, 6.19 g/cm³", "Neighbours: Mn has 4 V at 2.54 Å, 4 Al at 2.54 Å and 6 Mn at 2.93 Å. V has 8 Mn at 2.54 Å and 6 Al at 2.93 Å. Al has 8 Mn at 2.54 Å and 6 V at 2.93 Å.", "Formation energy: −0.308 eV per atom, from α-Mn (space group I-43m, taken as ferrimagnetic, unlike the real metal), bcc V (space group Im-3m) and fcc Al (space group Fm-3m).", "Magnetism: ferrimagnetic, with a net moment of 2.00 μB per formula unit (μ₀M = 0.462 T). Spins are opposed in all of the Mn–V pairs at 2.54 Å and in none of the Mn–Mn pairs at 2.93 Å. The moments within atomic spheres, whose radii are about 0.4 of each atom's shortest bond and so grow with it, are Mn 1.48, V −0.89 μB.", "This is the lowest state found from 14 collinear starts. On the structure relaxed from parallel spins, rougher runs with fewer k-points give the states these energies in meV per Mn or V atom, by the share of pairs that are opposed: this order (all of Mn–V at 2.54 Å and none of Mn–Mn at 2.93 Å), 0; 3/4 of Mn–V at 2.54 Å and half of Mn–Mn at 2.93 Å (0.3 μB on V), +64; 3/4 of Mn–V at 2.54 Å and half of Mn–Mn at 2.93 Å (0.4 μB on V), +64. Some spins of a parallel start turned over by themselves, so there is no relaxed parallel state to compare with. The list leaves out further states, from +78 up.", "Band gap (RPBE): none, so it is a metal. The density of states at the Fermi level, averaged over about 0.1 eV, is 0.79 per eV per atom. Its spin polarisation is 99%, in favour of the minority spin. It is a half-metal: the majority spin has a gap of 0.35 eV, with the Fermi level 0.06 eV above the gap's lower edge."]}, "run_times": {"this_calculation": ["RPBE single point, 8 runs (spin-polarised): from 3 s (4 atoms, 8×8×8 k-mesh, light settings) to 43 s (8 atoms, 864 k-points) on 4 vCPUs, summing to 98 s.", "RPBE single point, 2 runs (8 atoms, spin-polarised): 35 s (432 k-points, light settings) and 1.9 min (864 k-points) on 16 vCPUs (AMD EPYC).", "RPBE relaxation, 2 runs (4 atoms, spin-polarised): 5 s (9×9×9 k-mesh, 5 steps) and 10 s (16×16×16 k-mesh, 4 steps) on 4 vCPUs (AMD EPYC).", "RPBE relaxation (8 atoms, 864 k-points, spin-polarised, 5 steps): 8 s on 16 vCPUs (AMD EPYC).", "RPBE single point, 10 runs (light settings): from 3 s (4 atoms, 9×9×9 k-mesh) to 11 s (8 atoms, 432 k-points, spin-polarised) on 4 vCPUs, summing to 54 s.", "RPBE relaxation (8 atoms, 392 k-points, spin-polarised, 4 steps): 34 s on 4 vCPUs (AMD EPYC).", "RPBE single point with band energies, 3 runs (4 atoms, 16×16×16 k-mesh, spin-polarised): from 6 s (bands at 5 k-points) to 10 s (bands at 145 k-points) on 4 vCPUs (Intel Xeon), summing to 24 s.", "Together these used 57 vCPU-minutes."]}}